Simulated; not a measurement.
{"formula": "Li2CdGeS4", "space_group": "Pmn2_1", "property": "relaxed structure and ground state", "method": {"name": "r²SCAN+D3", "program": "dft", "in_general": "The crystal is relaxed with density functional theory in a plane-wave PAW code, using r²SCAN+D3, with spin. That is r²SCAN, a meta-GGA functional, with the D3(BJ) correction for dispersion forces. DFT starts from a learned potential's guess (PET-MAD or PET-OMat) where that lies near the starting structure, and from the starting structure too where the guess goes far. A few collinear magnetic orders are tried wherever a moment survives, and the relaxation keeps the starting symmetry unless such an order lowers it. All this is at 0 K, for perfectly ordered crystals, without zero-point energy, spin–orbit coupling or a Hubbard U. D3 adds an attraction between pairs of atoms, whose strength goes by their elements and their numbers of neighbours. It is used with Becke–Johnson damping and without its three-body term. D4 has one, but its pair terms differ too, since they depend on charges and have other fitted numbers. In the binding between layers, chains or molecules, that difference outweighed the triples in about half of 38 crystals that we compared. For some elements the pairs' strength can change abruptly with the number of neighbours, which put steps of up to 75 meV per atom in the energies of their measured crystals as we scaled the cells. Such steps turned up with Cr, Mn, Fe, Co, Ni, Ge, Mo, Tc, Ru, Pd, In, Sn, W, Re, Tl and Pb, though seldom with some of them."}, "notes": ["The dispersion term of r²SCAN+D3 can change abruptly with an atom's number of neighbours. As we scaled measured crystals' cells, this put steps of up to 5 meV per atom in the energies of some with Ge. We didn't check this crystal or its elements' references for such a step. One could make its cell and energy wrong."], "structure": {"cell": {"a": 7.734, "b": 6.784, "c": 6.357}, "sites": [["Li", "4b", 0.2461, 0.1706, 0], ["Cd", "2a", 0, 0.35, 0.4986], ["Ge", "2a", 0, 0.6746, 1.001], ["S", "2a", 0, 0.363, 0.8991], ["S", "2a", 0, 0.6945, 0.3488], ["S", "4b", 0.2291, 0.8336, 0.8779]], "relaxed_in": "r²SCAN+D3", "starting_structure": "a measured one from the Crystallography Open Database", "before_relaxation": {"space_group": "Pmn2_1", "cell": {"a": 7.737, "b": 6.85, "c": 6.369}, "sites": [["Li", "4b", 0.2454, 0.1689, 0], ["Cd", "2a", 0, 0.3525, 0.4947], ["Ge", "2a", 0, 0.6739, 0.9981], ["S", "2a", 0, 0.3659, 0.8947], ["S", "2a", 0, 0.6928, 0.3441], ["S", "4b", 0.2293, 0.8313, 0.8768]]}}, "values": {"volume_Å3_per_atom": 20.84, "density_g_per_cm3": 3.26, "formation_energy_eV_per_atom": -1.013, "band_gap_eV": 2.9, "least_direct_gap_eV": 2.9, "magnetic_order": "none"}, "measured": ["Measured at an unlisted temperature: a = 7.737 Å, b = 6.850 Å and c = 6.369 Å (Lekse et al., Inorganic Chemistry, 2009; COD 4302973). The relaxed volume is 1.2% smaller. In the measured cell, the relaxed fractional coordinates put every atom within 0.03 Å of its measured place."], "notes_on_the_results": {"notes": ["Relaxed Li₂CdGeS₄: space group Pmn2_1, 16 atoms in the primitive cell, 20.84 Å³ per atom, 3.26 g/cm³", "Neighbours: Li has 4 S at 2.37 to 2.42 Å [LiS₄ tetrahedron, angles 106 to 113°]. Cd has 4 S (1 at 2.52, 1 at 2.55 and 2 at 2.56 Å) [CdS₄ tetrahedron]. Ge has 4 S (2 at 2.21 and 2 at 2.22 Å) [GeS₄ tetrahedron]. S1 has 1 Ge at 2.21 Å, 2 Li at 2.40 Å and 1 Cd at 2.55 Å. S2 has 1 Ge at 2.21 Å, 2 Li at 2.37 Å and 1 Cd at 2.52 Å. S3 has 1 Ge at 2.22 Å, 2 Li at 2.41 and 2.42 Å and 1 Cd at 2.56 Å. The shortest Li–Cd distance is 3.80 Å, Li–Li 3.81 Å, Cd–Ge 3.85 Å and Li–Ge 3.87 Å.", "Formation energy: −1.013 eV per atom, from bcc Li (space group Im-3m), hcp Cd (space group P6_3/mmc), Ge (space group Fd-3m) and orthorhombic S₈ (space group Fddd).", "Magnetism: no moments survive from a start with parallel spins.", "Band gap (r²SCAN+D3): 2.90 eV, direct, at Γ."]}, "run_times": {"this_calculation": ["r²SCAN+D3 single point, 2 runs (16 atoms): 19 s (120 k-points) and 42 s (36 k-points, spin-polarised) on 4 vCPUs.", "r²SCAN+D3 relaxation (16 atoms, 36 k-points, 6 steps): 17 s on 4 vCPUs (AMD EPYC).", "r²SCAN+D3 single point with band energies (16 atoms, 36 k-points, bands at 55 k-points): 7 s on 16 vCPUs (AMD EPYC).", "r²SCAN+D3 single point with band energies (16 atoms, 36 k-points, bands at 4 k-points): 20 s on 4 vCPUs (Intel Xeon).", "s-dftd3, D3 dispersion energies at several volumes (16 atoms): 1 s on 4 vCPUs (AMD EPYC).", "Together these used 8.5 vCPU-minutes."]}}